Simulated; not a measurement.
{"formula": "K2S3", "space_group": "Cmc2_1", "property": "surface energy and band edges", "of": {"face": "(0 0 1)", "terminations": ["K, with 2 S at 1.15 Å beneath it as cut", "S, with K at 0.33 Å beneath it as cut"]}, "method": {"name": "r²SCAN+rVV10 on a slab", "program": "dft"}, "notes": ["The cut breaks 16.7 K–S (3.29 to 3.92 Å) bonds per nm², for the two new faces together.", "The slab's two sides differ, so its energy and stress are their means, and any pair of numbers is in the order of the terminations.", "The slab is bare and stoichiometric. A learned potential (PET-OMat) chose its cut.", "The remaining notes are on the crystal's structure and ground state.", "The gap in r²SCAN+rVV10 is typically 20 to 30% too narrow, by our tests."], "caution": "Some of these results are doubtful; see the notes after them.", "structure": {"cell": {"a": 7.263, "b": 9.904, "c": 7.325}, "sites": [["K", "4a", 0, 0.077, 0], ["K", "4a", 0, 0.395, 0.2266], ["S", "4a", 0, 0.2956, 0.6811], ["S", "8b", 0.2298, 0.341, 0.8424]], "relaxed_in": "r²SCAN+rVV10", "starting_structure": "a measured one from the Crystallography Open Database", "slab": {"atoms": 30, "thickness_A": 22.0, "surface_cell": {"a": 6.14, "b": 6.14, "gamma": 107.5}}}, "values": {"mean_surface_energy_J_per_m2": null, "ionisation_energy_eV": null, "electron_affinity_eV": null}, "ground_state": {"method": "r²SCAN+rVV10", "program": "dft", "energy_above_hull_meV_per_atom": 0, "magnetic_order": "none"}, "notes_on_the_results": {"notes": ["As cut, the slab has an electric field inside, from a polar cut or from charge that passes between its sides, and it wasn't relaxed. Another termination of this face needn't have one. Such a field tilts a slab's levels, and makes its energy depend on its thickness. So its figures are unreliable, and none is given as a value.", "The remaining notes are on the crystal's structure and ground state.", "Learned potentials relaxed some other structures of this formula and put them higher, and DFT didn't calculate them, so one may still be lower."], "on_the_method": {"known_error": "None applies, since it gives no value."}}, "run_times": {"this_property": ["The learned potential PET-OMat, first guess at the structure, which DFT may not use (10 atoms): 9 s on 4 vCPUs (AMD EPYC).", "The learned potential PET-OMat, screening and relaxations of candidate slabs, 5 runs (at most 128 atoms): from 48 s (1 face) to 5.2 min (13 faces) on 16 vCPUs (AMD EPYC), summing to 11 min.", "r²SCAN+rVV10 single point, 12 runs: from 9 s (40 atoms, 12 k-points, cell with vacuum) to 4.3 min (60 atoms, 36 k-points, cell with vacuum) on 16 vCPUs, summing to 13 min.", "r²SCAN+rVV10 single point, 10 runs: from 15 s (10 atoms, 72 k-points) to 59 s (30 atoms, 9 k-points, cell with vacuum) on 4 vCPUs (Intel Xeon), summing to 5.1 min.", "r²SCAN+rVV10 relaxation in a fixed cell, 6 runs (9 k-points, cell with vacuum): from 11 s (30 atoms, 6 steps) to 41 s (30 atoms, 5 steps) on 16 vCPUs, summing to 2.5 min.", "r²SCAN+rVV10 single point with band energies, 3 runs (bands at 16 k-points, cell with vacuum): from 63 s (50 atoms, 9 k-points) to 82 s (40 atoms, 12 k-points) on 16 vCPUs (Intel Xeon), summing to 3.7 min.", "r²SCAN+rVV10 single point with band energies, 2 runs (10 atoms, bands at 1 k-point): 10 s (48 k-points) and 15 s (32 k-points) on 4 vCPUs (Intel Xeon).", "HSE06 single point with band energies (10 atoms, 48 k-points, bands at 2 k-points): 23 s on 16 vCPUs (Intel Xeon).", "HSE06 single point, 3 runs (30 atoms, 4 k-points, cell with vacuum): 16 to 31 s each on 16 vCPUs, summing to 78 s.", "Together these used 9.0 vCPU-hours.", "These runs were for 7 cuts of its faces together."]}}